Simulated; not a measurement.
{"formula": "La2Rh4Ge3Bi", "space_group": "P-4m2", "property": "Bader charges", "method": {"name": "r²SCAN, with Bader's analysis of the density", "program": "our DFT code", "known_error": "In our tests on over 100 crystals, our DFT code's and VASP's mean charges of an element differed by 0.01 e in the median, and by about 0.3 e at most, in perchlorates, where our DFT code's match a calculation with all the electrons."}, "notes": ["Sites are numbered by element in the order of the structure's list, and are given only where an element's atoms differ by 0.05 e or more.", "A Bader charge is not an oxidation state: in a salt it's usually smaller, and in an alloy it also counts how the atoms share the space.", "Our own script averages the atoms' charges, and gives any maximum of the density on a bond between two like atoms of a non-metal or metalloid to those atoms.", "Electrons between the atoms, as in an electride, count as an atom's unless the density has a maximum there.", "The values leave out spin–orbit coupling."], "values": {"mean_charges_e": {"La": 1.6, "Rh": -0.8, "Ge": -0.04, "Bi": 0.13}, "charges_of_unlike_sites_e": {"Rh1": -0.66, "Rh2": -0.65, "Rh3": -0.95, "Ge1": -0.12, "Ge2": 0.0}, "mean_basin_volumes_Å3": {"La": 21.3, "Rh": 20.4, "Ge": 17.1, "Bi": 22.1}}, "structure": {"cell": {"a": 4.336, "c": 10.515}, "sites": [["La", "2g", 0, 0.5, 0.2434], ["Rh", "1a", 0, 0, 0], ["Rh", "1b", 0.5, 0.5, 0], ["Rh", "2g", 0, 0.5, 0.6487], ["Ge", "1c", 0.5, 0.5, 0.5], ["Ge", "2g", 0, 0.5, 0.8802], ["Bi", "1d", 0, 0, 0.5]], "relaxed_in": "r²SCAN", "starting_structure": "a calculated one from the Alexandria database"}, "ground_state": {"method": "r²SCAN", "program": "our DFT code", "energy_above_hull_meV_per_atom": 113, "magnetic_order": "none"}, "run_times": {"this_property": ["Our DFT code, r²SCAN single point with Bader charges (10 atoms, 432 k-points): 71 s on 4 vCPUs (Intel Xeon)."]}}